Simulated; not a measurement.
{"formula": "KTlCdF6", "space_group": "P312", "property": "spin–orbit splittings at the band edges", "method": {"name": "r²SCAN with spin–orbit coupling", "program": "dft", "known_error": "In our tests on 11 semiconductors with no atom heavier than tellurium, r²SCAN's split-off energies were typically 5% under the measured ones (in Carrier and Wei, arXiv:cond-mat/0403409), while its gaps are usually too narrow, and its spin splittings have had only one test against measurement (Sakano et al., arXiv:1205.3005)."}, "notes": ["The bands, and so the gap, were made self-consistent with spin–orbit coupling, with no atom moved.", "Coordinates of k are in the reciprocal axes of the conventional cell.", "The remaining notes are on the crystal's structure and ground state.", "The gap of a halide in r²SCAN is typically 25 to 35% too narrow, by our tests."], "values": {"r²SCAN_gap_without_the_coupling_eV": 3.79, "r²SCAN_gap_with_the_coupling_eV": 3.77, "valence_top_at": "near k = (0.33, 0.33, 0.08)", "conduction_bottom_at": "Γ", "valence_spin_splitting_meV": 20, "conduction_spin_splitting_meV": 0, "conduction_spin_splitting_coefficient_α_eV_Å": "under 0.05"}, "structure": {"cell": {"a": 5.935, "c": 5.388}, "sites": [["K", "1a", 0, 0, 0], ["Tl", "1d", "1/3", "2/3", 0.5], ["Cd", "1f", "2/3", "1/3", 0.5], ["F", "6l", 0.0075, 0.3709, 0.7133]], "relaxed_in": "r²SCAN", "starting_structure": "a calculated one from the Alexandria database"}, "ground_state": {"method": "r²SCAN", "program": "dft", "energy_above_hull_meV_per_atom": 53, "magnetic_order": "none"}, "notes_on_the_results": {"notes": ["Without the coupling, neither edge is a threefold level that lies clear of the other bands, so no split-off energy is given.", "Spins at the valence edge: the band's two branches lie 20 meV apart, with their spins along [0 0 1]. The edge is a valley away from the k-points at which time reversal makes them meet, so it has no linear coefficient. Of such points the band comes nearest to the edge at A, 79 meV lower, near which its branches part by 2αk, with α of 0.07 eV Å along [0 0 1] and next to nothing across it.", "Spins at the conduction edge: the band's two branches lie within 1 meV of each other. Near Γ they have no splitting that is linear in k, or one with a coefficient under 0.05 eV Å."]}, "run_times": {"this_property": ["r²SCAN+SOC single point with band energies (9 atoms, 80 k-points, with a search for the band edges over many further k-points): 9 s on 16 vCPUs (AMD EPYC)."]}}